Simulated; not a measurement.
{"formula": "CaAg2(SeO3)2", "space_group": "C2/m", "property": "spin–orbit splittings at the band edges", "method": {"name": "r²SCAN with spin–orbit coupling", "program": "dft", "known_error": "In our tests on 11 semiconductors with no atom heavier than tellurium, r²SCAN's split-off energies were typically 5% under the measured ones (in Carrier and Wei, arXiv:cond-mat/0403409), while its gaps are usually too narrow, and its spin splittings have had only one test against measurement (Sakano et al., arXiv:1205.3005)."}, "notes": ["The bands, and so the gap, were made self-consistent with spin–orbit coupling, with no atom moved.", "The crystal has an inversion, which with time reversal keeps every level twofold, so no band's spins are split.", "Coordinates of k are in the reciprocal axes of the conventional cell.", "The remaining notes are on the crystal's structure and ground state.", "r²SCAN puts Cu's and Ag's filled d levels too high, so such a compound's gap is typically 0.8 to 1.5 eV too narrow, and can close."], "values": {"r²SCAN_gap_without_the_coupling_eV": 2.65, "r²SCAN_gap_with_the_coupling_eV": 2.63, "valence_top_at": "zone-boundary point k = (1, 0, 0)", "conduction_bottom_at": "Γ", "valence_spin_splitting_meV": 0, "valence_spin_splitting_coefficient_α_eV_Å": 0, "conduction_spin_splitting_meV": 0, "conduction_spin_splitting_coefficient_α_eV_Å": 0}, "structure": {"cell": {"a": 8.787, "b": 5.734, "c": 7.022, "beta": 116.57}, "sites": [["Ag", "4i", 0.1767, 0, 0.6019], ["Ca", "2a", 0, 0, 0], ["Se", "4i", 0.4219, 0, 0.2535], ["O", "4i", 0.2744, 0, 0.9989], ["O", "8j", 0.0565, 0.2702, 0.2784]], "relaxed_in": "r²SCAN", "starting_structure": "a calculated one from the Alexandria database"}, "ground_state": {"method": "r²SCAN", "program": "dft", "energy_above_hull_meV_per_atom": 78, "magnetic_order": "none"}, "notes_on_the_results": {"notes": ["Without the coupling, neither edge is a threefold level that lies clear of the other bands, so no split-off energy is given."]}, "run_times": {"this_property": ["r²SCAN+SOC single point with band energies (11 atoms, 60 k-points, with a search for the band edges over many further k-points): 16 s on 16 vCPUs (AMD EPYC)."]}}